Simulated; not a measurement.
{"formula": "K2Pb(SO4)2", "space_group": "R-3m", "property": "refractive index and optical absorption", "method": {"name": "r²SCAN by independent particles, moved to HSE06's gap, without excitons, local fields, phonons or spin–orbit coupling", "program": "dft", "known_error": "In our tests on 54 crystals with direct gaps over 1.2 eV, it missed the refractive index measured below the gap by 3% on average, while Abbe numbers were about a quarter too high, and absorption near the edge was often only half the measured."}, "notes": ["If p, d or f levels of Pb form a band edge, spin–orbit coupling mixes them, which can brighten a weak or forbidden transition, though not one that parity forbids, and can shrink the spread between polarisations.", "The onsets share the error of HSE06's gap. In our tests on 56 compounds of Tl, Pb or Bi, HSE06 without spin–orbit coupling missed the measured gap by 0.5 eV on average, and was usually too wide.", "Coordinates of k are in the reciprocal axes of the conventional cell.", "The remaining notes are on the crystal's structure and ground state.", "The gap in r²SCAN is typically 20 to 30% too narrow, by our tests.", "With spin–orbit coupling a gap in r²SCAN is usually too narrow, so it needn't be nearer the real one than the gap without."], "caution": "Some of these results are doubtful; see the notes after them.", "structure": {"cell": {"a": 5.495, "c": 20.831}, "sites": [["K", "6c", 0, 0, 0.2019], ["Pb", "3a", 0, 0, 0], ["S", "6c", 0, 0, 0.4022], ["O", "6c", 0, 0, 0.3315], ["O", "18h", 0.1471, 0.8529, 0.5734]], "relaxed_in": "r²SCAN", "starting_structure": "a measured one from the Crystallography Open Database"}, "values": {"refractive_index_at_long_wavelengths": 1.71, "electronic_permittivity": 2.94, "refractive_index_at_589_nm": 1.73, "refractive_index_at_589_nm_by_polarisation": {"across c": 1.74, "along c": 1.73}, "birefringence_at_long_wavelengths": 0.003, "birefringence_at_589_nm": 0.005, "abbe_number": 54, "onset_of_direct_absorption_at_1_per_μm_eV": 6.27, "onset_above_band_gap_eV": 0.21, "onset_of_direct_absorption_at_10_per_μm_eV": 6.36, "direct_absorption_at_589_nm_per_μm": 0, "efficiency_of_an_ideal_solar_cell_0.5_μm_thick_by_direct_absorption_percent": 0.0}, "measured": ["Measured: refractive index 1.712 (palmierite, at 589 nm).", "Measured: refractive index 1.712 (palmierite, at 589 nm, in the basal plane).", "Measured: refractive index 1.68 (palmierite, at 589 nm, along c)."], "ground_state": {"method": "r²SCAN", "program": "dft", "energy_above_hull_meV_per_atom": 0, "magnetic_order": "none"}, "notes_on_the_results": {"notes": ["Every transition is moved up by 0.94 eV, which makes the least direct gap 6.27 eV, as in HSE06. The band gap in HSE06 is 6.06 eV, and without phonons nothing is absorbed between the two.", "The transition across r²SCAN's least direct gap, at the zone-boundary point k = (0.5, 0, 0.5), is weak: its Kane energy 2|p|²/m is 0.66 eV, as a mean over polarisations (0.97 across c and 0.05 along c). The first transition at that point whose mean Kane energy is 1 eV or more lies 1.24 eV higher. But absorption is strong just above that gap, so the transition across the least direct gap doesn't describe the edge.", "Some polarisation reaches 1 per μm at 6.27 eV, and at 6.81 eV all of them do, a spread of 0.54 eV. By axis, it is first reached at 6.27 eV across c and 6.81 eV along c.", "Up to 13 eV, the mean ε₂, smoothed, has 5 peaks, of which the lowest in energy and the most prominent are 0.79 at 6.5 eV, 3.7 at 7.8 eV, 4.8 at 8.4 eV and 2.9 at 11.2 eV.", "Spin–orbit coupling, which is left out, narrows the least direct gap by 0.66 eV, and may move the onsets by as much.", "The remaining notes are on the crystal's structure and ground state.", "Learned potentials relaxed some other structures of this formula and put them higher, and DFT didn't calculate them, so one may still be lower."]}, "run_times": {"this_property": ["HSE06 single point with band energies (13 atoms, 36 k-points, bands at 3 k-points): 13 s on 16 vCPUs (AMD EPYC).", "r²SCAN single point with independent-particle optics, 2 runs (13 atoms, 108 k-points): 8 s (1 k-point for the optics, 26 empty bands) and 5.1 min (40 empty bands) on 4 vCPUs (AMD EPYC).", "Together these used 24 vCPU-minutes."]}}